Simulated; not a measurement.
{"series": "Fluorite oxides with 3 Al on cation sites and 3 V on cation sites, in a cell of 32 formula units, stress-free", "what_changes": "the host", "about": "These values are gathered from the members' own records, and the series may have further members that aren't given here. A pair of members is compared in the methods that have both. The methods disagree on it if two put it in opposite orders, each by more than any stated margin, and it's otherwise too close to tell if one is within that margin. Signs are counted likewise. A percentage is null where the mean size is within the margin. Agreement between methods doesn't show that they're right.", "quantities": [{"quantity": "the monoclinic (P2₁/c) phase's energy over the polar phase's, in meV per formula unit", "methods_and_checks": ["DFT, from structures that the learned potential PET-MAD proposed. Each semilocal functional has its own relaxations, and any other method is a single point on those of r²SCAN+rVV10. The nearest checks against measurements follow, for r²SCAN+rVV10. The tetragonal phase's energy over the monoclinic's at 0 K, against the heats of that change in hot HfO2 and ZrO2: 28% too high on 2 values (mark 30%); the change is 98% off. This missed our marks. Whether the dopants with which one lab found a high remanent polarisation (Y, La, Sr, Ba, Nd, Sm and Er) favour polar over monoclinic HfO2, at 6.25%, more than those with a low one (Al, Ga, In, Mg, Co and Ni): 42 of 42 pairs go the right way. This met our marks. The order within either group wasn't tested. Which way HfO2's phases move with more Y, Sr, Ba, Mg or Ce, against experiment: 5 of 6 go the right way. This met our marks. The wrong one is Mg's."], "members": [{"member": "Hf0.5Zr0.5O2", "note": "The polar phase isn't kept in r²SCAN.", "r²SCAN+rVV10": -45.9, "PBEsol": -55.7, "LDA": -44.3, "HSE06": -69.6}, {"member": "HfO2", "note": "The polar phase isn't kept in r²SCAN.", "r²SCAN+rVV10": -51.8, "PBEsol": -60.7, "LDA": -50.5, "HSE06": -73.5}, {"member": "ZrO2", "note": "The polar phase isn't kept in LDA. Its own record lists a doubt. The cell that is listed as the polar phase is strongly distorted, and lies 27% of the way to the tetragonal phase.", "r²SCAN": -52.6, "PBEsol": -51.2, "HSE06": -65.5}]}, {"quantity": "the tetragonal (P4₂/nmc) phase's energy over the polar phase's, in meV per formula unit", "methods_and_checks": ["DFT, from structures that the learned potential PET-MAD proposed. Each semilocal functional has its own relaxations, and any other method is a single point on those of r²SCAN+rVV10. The nearest checks against measurements follow, for r²SCAN+rVV10. The tetragonal phase's energy over the monoclinic's at 0 K, against the heats of that change in hot HfO2 and ZrO2: 28% too high on 2 values (mark 30%); the change is 98% off. This missed our marks. Whether the dopants with which one lab found a high remanent polarisation (Y, La, Sr, Ba, Nd, Sm and Er) favour polar over monoclinic HfO2, at 6.25%, more than those with a low one (Al, Ga, In, Mg, Co and Ni): 42 of 42 pairs go the right way. This met our marks. The order within either group wasn't tested. Which way HfO2's phases move with more Y, Sr, Ba, Mg or Ce, against experiment: 5 of 6 go the right way. This met our marks. The wrong one is Mg's."], "members": [{"member": "Hf0.5Zr0.5O2", "note": "The polar phase isn't kept in r²SCAN. Its own record lists a doubt. The cell that is listed as tetragonal is so only on average. It has distorted with the cell's own period, and only 38% of the Hf and Zr that could have eight bonds keep them. An undistorted tetragonal phase would lie higher.", "r²SCAN+rVV10": -48.5, "PBEsol": -43.2, "LDA": -42.7, "HSE06": -55.1}, {"member": "HfO2", "note": "The polar phase isn't kept in r²SCAN. Its own record lists a doubt. The cell that is listed as tetragonal is so only on average. It has distorted with the cell's own period, and only 31% of the Hf and Zr that could have eight bonds keep them. An undistorted tetragonal phase would lie higher.", "r²SCAN+rVV10": -38.4, "PBEsol": -34.6, "LDA": -31.3, "HSE06": -49.8}, {"member": "ZrO2", "note": "The polar phase isn't kept in LDA. Its own record lists a doubt. The cell that is listed as the polar phase is strongly distorted, and lies 27% of the way to the tetragonal phase. The cell that is listed as tetragonal is so only on average. It has distorted with the cell's own period, and only 50% of the Hf and Zr that could have eight bonds keep them. An undistorted tetragonal phase would lie higher.", "r²SCAN": -49.2, "PBEsol": -45.9, "HSE06": -49.4}]}, {"quantity": "the polar phase's gap, in eV", "methods_and_checks": ["DFT, from structures that the learned potential PET-MAD proposed. Each semilocal functional has its own relaxations, and any other method is a single point on those of r²SCAN+rVV10. The gap counts a defect's level. The nearest checks against measurements follow. The HSE06 gap, against a film of Hf0.5Zr0.5O2: 6% too high on 1 value (mark 10%). This met our marks."], "members": [{"member": "Hf0.5Zr0.5O2", "note": "The polar phase isn't kept in r²SCAN.", "r²SCAN+rVV10": 2.06, "PBEsol": 1.81, "LDA": 1.68, "HSE06": 3.2}, {"member": "HfO2", "note": "The polar phase isn't kept in r²SCAN.", "r²SCAN+rVV10": 1.98, "PBEsol": 1.75, "LDA": 1.63, "HSE06": 3.12}, {"member": "ZrO2", "note": "The polar phase isn't kept in LDA. Its own record lists a doubt. The cell that is listed as the polar phase is strongly distorted, and lies 27% of the way to the tetragonal phase.", "r²SCAN+rVV10": 2.18, "r²SCAN": 2.29, "PBEsol": 1.91, "HSE06": 3.33}], "agreement": {"margin": 0.03, "all methods": {"on_each_member's_sign": {"agree": 3, "disagree": 0}, "on_each_pair's_order": {"agree": 3, "disagree": 0}}, "PBEsol against r²SCAN+rVV10": {"on_each_member's_sign": {"agree": 3, "disagree": 0}, "on_each_pair's_order": {"agree": 3, "disagree": 0}, "mean_difference": -0.25, "mean_absolute_difference_as_percent_of_the_mean_size": 12.1, "mean_absolute_difference_in_changes_between_members_as_percent_of_their_mean_size": 20.0}, "HSE06 against r²SCAN+rVV10": {"on_each_member's_sign": {"agree": 3, "disagree": 0}, "on_each_pair's_order": {"agree": 3, "disagree": 0}, "mean_difference": 1.14, "mean_absolute_difference_as_percent_of_the_mean_size": 55.1, "mean_absolute_difference_in_changes_between_members_as_percent_of_their_mean_size": 5.0}, "LDA against r²SCAN+rVV10": {"on_each_member's_sign": {"agree": 2, "disagree": 0}, "on_each_pair's_order": {"agree": 1, "disagree": 0}, "mean_difference": -0.365, "mean_absolute_difference_as_percent_of_the_mean_size": 18.1, "mean_absolute_difference_in_changes_between_members_as_percent_of_their_mean_size": 37.5}}}]}